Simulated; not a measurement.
{"formula": "CaYPd4Al2", "space_group": "P-6m2", "property": "optical response and colour of a metal", "method": {"name": "r²SCAN", "program": "dft", "known_error": "In our tests on 21 metals, its reflectance near 633 nm missed the measured one by 4 percentage points in the median, but by 19 to 28 in copper, TiN and AuAl₂, and in an earlier test by 38 in VN."}, "notes": ["The spectrum is that of independent particles, without local fields or spin–orbit coupling. The free electrons' damping isn't calculated, but taken as 0.1 eV. The transitions between bands are smeared by 0.1 eV, and their lifetimes, which would smooth peaks and dips, are left out.", "A reflectance is a flat surface's at normal incidence, and the colour is that of its mirror reflection in daylight. They and ε are means over polarisations. The film is free-standing and has that mean ε, and the sunlight is AM1.5G. The sphere is far smaller than the wavelength, and a value for a range is a mean over photon energy. The dip is the lowest clear local minimum from 390 to 750 nm, and its place is only rough.", "The lowest plasmon is taken as the first energy at which ε₁ rises through zero with an ε₂ under 2, or under 5 if that zero is sharp. The strongest peak of energy loss can lie far higher. Over 8 eV ε₁ often grazes zero, so the plasmon can be many eV wide, and another zero could have counted. Its energy hasn't been tested against measurement."], "structure": {"cell": {"a": 4.332, "c": 9.39}, "sites": [["Ca", "1a", 0, 0, 0], ["Y", "1d", "1/3", "2/3", 0.5], ["Pd", "2g", 0, 0, 0.3296], ["Pd", "2h", "1/3", "2/3", 0.1854], ["Al", "2i", "2/3", "1/3", 0.254]], "relaxed_in": "r²SCAN", "starting_structure": "a calculated one from the Open Quantum Materials Database"}, "values": {"unscreened_plasma_energy_of_free_electrons_eV": 5.41, "least_unscreened_plasma_energy_over_polarisations_eV": 4.29, "polarisation_of_plasmon_and_onset": "across c", "lowest_plasmon_eV": 11.87, "interband_onset_eV": null, "reflectance_percent": {"450 nm": 39, "550 nm": 51, "633 nm": 70, "650 nm": 71}, "permittivity_at_633_nm": {"ε1": -6.6, "ε2": 7.7}, "dip_in_reflectance": {"wavelength_nm": 490, "reflectance_percent": 37}, "interband_ε2": {"0.5 eV": 111, "0.75 eV": 41, "1 eV": 16, "1.25 eV": 9.9, "1.5 eV": 7.7, "2 eV": 7.1, "3 eV": 7.9, "5 eV": 4.2}, "plasmonic_quality_−ε1/ε2_at_633_nm": 0.85, "colour_CIELAB": {"L*": 78, "a*": 12, "b*": 17, "C*": 21}, "sunlight_absorbed_by_an_opaque_piece_percent": 33, "daylight_through_a_10_nm_film_percent": 51, "width_of_hyperbolic_range_eV": 0.0, "absorption_of_a_small_sphere_in_water_um2_per_um3": {"400 to 700 nm": 31, "700 to 1350 nm": 5.1}, "mean_interband_ε2_from_800_to_2500_nm": 29}, "ground_state": {"method": "r²SCAN", "program": "dft", "energy_above_hull_meV_per_atom": 31, "magnetic_order": "none"}, "notes_on_the_results": {"notes": ["The free electrons' plasma energy is 5.41 eV (5.9 across c and 4.3 along c). The plasmon is given for light polarised across c, where the crystal conducts best. That polarisation's ε₁ first rises through zero at 5.06 eV, but with an ε₂ of 4.2 that is too damped to count as a plasmon. With such a loss a zero counts only if its width is under a fifth of its energy, and this one's width is 2.39 eV. The lowest zero that is sharp, or has little loss, is the plasmon at 11.87 eV.", "Up to 8 eV, the mean ε₂ of the transitions between bands has local peaks of 8.5 at 3.8 eV and 5.8 at 5.5 eV. For light polarised across c, the ε₂ of the transitions between bands is already over 1 at 0.3 eV, the lowest energy that is looked at, so no onset is given. A clear window, in which it stays under 1 just above the plasmon, is looked for only where the plasmon lies under 5 eV.", "At 633 nm, by axis, ε is −9.4 + 4.0i across c and −0.92 + 15i along c. Depending on the polarisation, it reflects 80% across c and 50% along c, a contrast of 29 points by the unrounded values.", "Between 0.5 and 5 eV, a small sphere of it in water absorbs with its most prominent peak at 4.62 eV, where its cross-section for each volume is 88 μm² per μm³ and ε is −1.8 + 4.8i for the polarisation that absorbs most. The sphere's plasmon needs ε₁ near −3.5 and a small ε₂.", "From 5.75 eV to 7.46 eV, ε₁ is negative for one polarisation and positive for another, and that is the widest of several such stretches. But to count as hyperbolic it has to be larger in size than ε₂ in both, and no such range is 0.05 eV wide. Within that stretch it comes nearest at 6.28 eV, where ε is −1.3 + 3.6i across c and 1.8 + 3.7i along c."]}, "run_times": {"this_property": ["r²SCAN single point with independent-particle optics (8 atoms, 500 k-points, 126 bands, k·p interpolation between the k-points): 71 s on 4 vCPUs (AMD EPYC)."]}}